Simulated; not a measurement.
{"formula": "C9H9BN6O3", "space_group": "P6_3/m", "property": "relaxed structure and formation energy", "method": {"name": "r²SCAN+rVV10", "program": "dft", "known_error": "On molecular and organic crystals with hydrogen in our tests, none with a Hubbard U, it put 14 formation energies 0.1 eV per atom below their measured enthalpies, and made volumes 5% too small, on average. Its competing phases and elements may have used any of our builds. Put on one zero, their energies agreed within 0.13 meV per atom in nine of ten, but about one magnetic run in fifty ended in another state."}, "notes": ["The hull is built from a list of measured and predicted phases of these elements, in the same method. Most of those were relaxed by a learned potential and then loosely by DFT, which in a few left the potential's cell as it was.", "The formation energy leaves out zero-point energy, which matters with so much hydrogen.", "The cohesive energy is relative to free atoms, and not to free molecules.", "An organic compound can lie far above the hull and still keep, since its bonds change only over high barriers.", "The groups are judged by their atoms' distances, and leave out bonds to metals.", "A label such as C1 counts that element's sites, in the structure's order.", "The formation energy is relative to graphite, H₂ molecules, α-rhombohedral B, O₂ molecules and N₂ molecules.", "Our list of phases has no other structure of this formula, so none was compared.", "In a crystal of molecules, the gap in r²SCAN+rVV10 was typically 35 to 45% narrower than by G₀W₀ in our tests."], "structure": {"cell": {"a": 10.037, "c": 6.119}, "sites": [["C", "6h", 0.2988, 0.1072, 0.25], ["C", "6h", 0.367, 0.2636, 0.25], ["C", "6h", 0.5386, 0.1866, 0.25], ["H", "6h", 0.0191, 0.6757, 0.25], ["H", "6h", 0.1411, 0.4644, 0.25], ["H", "6h", 0.1776, 0.0234, 0.25], ["B", "2c", "1/3", "2/3", 0.25], ["O", "6h", 0.2543, 0.5094, 0.25], ["N", "6h", 0.4063, 0.0595, 0.25], ["N", "6h", 0.5233, 0.3151, 0.25]], "relaxed_in": "r²SCAN+rVV10", "before_relaxation": {"source": "a measured one from the Crystallography Open Database", "space_group": "P-3", "cell": {"a": 10.119, "c": 6.349}, "sites": [["C", "6g", 0.103, 0.3693, 0.2501], ["C", "6g", 0.1125, 0.8114, 0.2502], ["C", "6g", 0.1879, 0.6507, 0.25], ["H", "6g", 0.0052, 0.6784, 0.7499], ["H", "6g", 0.0463, 0.8527, 0.2504], ["H", "6g", 0.1471, 0.466, 0.747], ["B", "2d", "1/3", "2/3", 0.7501], ["O", "6g", 0.2546, 0.5114, 0.75], ["N", "6g", 0.0623, 0.6558, 0.25], ["N", "6g", 0.2082, 0.5247, 0.2501]]}}, "values": {"formation_energy_eV_per_atom": -0.351, "energy_above_hull_meV_per_atom": 195, "cohesive_energy_eV_per_atom": 5.14, "band_gap_eV": 3.72, "gap_is_direct": true, "least_direct_gap_eV": 3.72, "density_g_per_cm3": 1.62, "volume_Å3_per_atom": 9.53, "magnetic_order": "none", "covalent_groups_of_non_metals_per_formula_unit": {"C9H6N6": 1, "H3BO3": 1}, "dimensions_of_bonding": 0, "is_polar": false, "nearest_neighbours_Å": {"H–O": 0.99, "C–H": 1.08, "C–N": 1.3, "B–O": 1.37}, "neighbours": {"C1 and C2": "1 H at 1.08 Å, 1 C at 1.36 Å and 1 N at 1.38 Å (C–C–N 105 to 112°)", "C3": "3 N (1 at 1.30 and 2 at 1.37 Å)", "H1 and H3": "1 C at 1.08 Å", "H2": "1 O at 0.99 Å, facing 1 N at 1.75 Å (O–H···N 168°)", "B": "3 O at 1.37 Å", "O": "1 H at 0.99 Å and 1 B at 1.37 Å", "N1": "2 C at 1.30 and 1.38 Å (105° apart)", "N2": "3 C (2 at 1.37 and 1 at 1.38 Å)"}, "lowest_mixture_of_other_formulas": [{"formula": "C3H6N6", "space_group": "P2_1/c", "share_of_atoms": 0.327, "formation_energy_eV_per_atom": -0.23}, {"formula": "NH4CH2O2N", "space_group": "Ibam", "share_of_atoms": 0.262, "formation_energy_eV_per_atom": -0.731, "structure_is_from": "the Materials Project"}, {"formula": "C", "share_of_atoms": 0.232}, {"formula": "NH4B3O5", "space_group": "C2/c", "share_of_atoms": 0.155, "formation_energy_eV_per_atom": -1.793, "structure_is_from": "the Materials Project"}, {"formula": "N2", "space_group": "P4_2/mnm", "share_of_atoms": 0.024, "formation_energy_eV_per_atom": -0.047, "structure_is_from": "the Materials Project"}], "energy_above_that_mixture_meV_per_atom": 195}, "measured": ["Measured at 173 K, in space group P-3: a = 10.119 Å and c = 6.349 Å (Schubert et al., Crystal Growth & Design, 2011; COD 4500371). The relaxed volume is 5.2% smaller. The relaxed crystal is more symmetric than the measured one: its cell's shape differs by strains of up to 1.9%, and its atoms are displaced by up to 0.21 Å."], "notes_on_the_results": {"notes": ["DFT reaches this structure both by itself and after a learned potential has taken the relaxation's first steps. No distortion of lower symmetry was looked for, except any that an order of spins or orbitals brings, so the crystal may be unstable against one.", "Its volume ends 5% smaller than in the measured structure from which it began. The calculation leaves out thermal and zero-point expansion.", "The crystal's relaxation began in space group P-3 with 56 atoms in the primitive cell, and ended within 0.03 Å of the higher symmetry of space group P6_3/m.", "The strongest bonds, judged by their lengths, form separate C₉H₆N₆ and H₃BO₃ groups, and the shortest contact between those is H–N at 1.75 Å. Between atoms other than H it is O–N at 2.73 Å.", "No moments survive from a start with parallel spins.", "The band gap is direct, at K."]}, "run_times": {"relaxation_and_ground_state": ["The learned potential PET-MAD, first guess at the structure, which DFT may not use (56 atoms): 24 s on 4 vCPUs (Intel Xeon).", "r²SCAN+rVV10 single point, 2 runs (56 atoms, 24 k-points, spin-polarised): 11 to 12 s each on 16 vCPUs (AMD EPYC).", "r²SCAN+rVV10 relaxation, 4 runs (56 atoms): from 5 s (24 k-points, 2 steps) to 19 s (24 k-points, 11 steps) on 16 vCPUs (AMD EPYC), summing to 49 s.", "r²SCAN+rVV10 single point with band energies, 2 runs (56 atoms, 24 k-points): 10 s (bands at 33 k-points) and 16 s (bands at 43 k-points) on 16 vCPUs (AMD EPYC).", "Together these used 28 vCPU-minutes."]}}